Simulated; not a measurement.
{"formula": "Zr4MnGa3", "space_group": "Pmm2", "property": "magnetic moments under pressure", "method": {"name": "r²SCAN, from cells of slightly less and more volume with the shape and atoms relaxed, at 0 K", "program": "dft", "known_error": "In our tests of r²SCAN on three strongly magnetic metals, the net moment's fall with pressure was within 12% of the measured one in two of them, but three times too small in YFe₂, and in 29 crystals whose d ln m/d ln V was 1 or more, another meta-GGA found no magnetic order in half, and typically differed by a factor of two in the rest."}, "notes": ["The remaining notes are on the crystal's structure and ground state.", "r²SCAN can give a metal moments that are too large, or that the real one lacks, and can choose the wrong order."], "values": {"log_moment_slope_with_log_volume": 1.11, "hydrostatic_bulk_modulus_GPa": 110}, "structure": {"cell": {"a": 3.804, "b": 3.905, "c": 10.34}, "sites": [["Zr", "1a", 0, 0, 0], ["Zr", "1b", 0, 0.5, 0.2933], ["Zr", "1c", 0.5, 0, 0.4988], ["Zr", "1d", 0.5, 0.5, 0.7924], ["Mn", "1a", 0, 0, 0.7246], ["Ga", "1b", 0, 0.5, 0.5666], ["Ga", "1c", 0.5, 0, 0.2255], ["Ga", "1d", 0.5, 0.5, 0.0707]], "relaxed_in": "r²SCAN", "starting_structure": "a guess, made by putting other elements into a known structure and scaling its cell"}, "ground_state": {"method": "r²SCAN", "program": "dft", "energy_above_hull_meV_per_atom": 57, "magnetic_order": "antiferromagnetic"}, "notes_on_the_results": {"notes": ["With 2% less and more volume (steps of 0.02 in ln V), and the shape and atoms relaxed, in the same magnetic order, the pressure changes by +2.30 and −2.12 GPa, which is a bulk modulus of 110 GPa. Each 1% of volume changes a by 0.44%, b by 0.27% and c by 0.29%.", "The integral of the spin density's size, which is 0.65 μB per atom, changes by −2.25% when squeezed and by +2.19% when stretched, so d ln m/d ln V is 1.11."]}, "run_times": {"this_property": ["r²SCAN relaxation in a fixed cell, 8 runs (16 atoms, 308 k-points, spin-polarised): from 62 s (2 steps) to 4.8 min (4 steps) on 16 vCPUs, summing to 17 min."]}}